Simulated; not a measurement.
{"material": "amorphous Sc₂O₃ on Ge", "family": "amorphous insulators on silicon, germanium and other cubic channels", "design": {"channel": "Ge", "host": "Sc", "guest": null, "share": 0.4, "nitrogen": 0}, "what": "one periodic stack of amorphous Sc₂O₃ and Ge(001), with two interfaces", "formula": "Sc52Ge88O94", "method": "A stack is periodic, with two abrupt interfaces on Ge(001), and has no native oxide, interlayer, hydrogen or fixed charge. The insulator has just enough extra anions to take the electrons of the faces' cut bonds. The insulator was melted and quenched between the faces by the learned potential PET-MAD, with every mass set to 25 u, under restraints that keep the channel whole, its back bonds free of anions, the anions apart and the film unpolarised. Then r²SCAN relaxed it for up to about eight steps at one k-point, with the channel's inner planes held, and lined up the two sides by the potentials at their atoms. The insulator's edges are medians over 6 cells of the glass alone, which PET-MAD quenched and r²SCAN relaxed. They are from PBE0 with 1/ε∞ of exact exchange, in one snapshot of PET-MAD's zero-point and 300 K vibrations. The channel's edges are HSE06's at r²SCAN's lattice, with the valence edge raised as spin–orbit coupling raises r²SCAN's. The code is our DFT code, but for the channel's lattice and spin–orbit shift and the glass's ε∞, which are VASP's.", "check_against_measurements": {"summary": "This method failed its check, against internal photoemission from one group on 12 channels and photoemission from seven groups on silicon. Between channels, a change in the insulator's conduction edge over the channel's valence edge was 0.68 eV off (root mean square), where 0.5 was allowed and predicting no change gives 0.70. A change of insulator was 0.69 eV off for electrons, against 0.64, and 0.87 for holes, against 0.92. Without silica, both were about twice as far off as predicting no change. Against internal photoemission, the conduction edges of insulators other than silica lay 0.5 eV too low on silicon, on average, and 0.5 eV too high on germanium. Barriers for holes were 0.7 eV too high on average, and Al₂O₃'s and HfO₂'s on silicon 0.9 to 2.3 eV too high. Nine of the alloy channels weren't compared, SiGe among them. The channel's gap, which the barrier for electrons subtracts, is unchecked, as are the density, the permittivity and the bonds.", "properties": {}}, "caveats": ["The potential feels no long-range field, and it sets where the ions near the interface end up, and so the interface's dipole. Melting eight pairs again in r²SCAN moved their mean barriers by up to 0.7 eV, and the standard errors leave that out.", "A stack has a gap if r²SCAN gives it over 0.3 eV at its one k-point. The others are averaged in, and the mean is unsound if they are the majority.", "By our own rule, a cell is partly crystallised if its cations' strongest Bragg peak is over half a perfect crystal's. Glassy ones have 0.15 to 0.4 of it, and some lie between.", "The hybrid's gaps of these glasses can miss those of real films by about 2 eV either way. Silica's is 9.9 eV against a measured 8.9 (Afanas'ev and Stesmans, 2000)."], "this_stack": {"electron_barrier_ev": 2.604, "hole_barrier_ev": 2.555, "r2scan_gap_at_one_k_point_ev": 0.715}, "mean_of_all_stacks": {"electron_barrier_ev": 2.438, "hole_barrier_ev": 2.721, "percent_with_a_gap": 90.0}, "partly_crystallised": false, "strongest_bragg_peak_of_the_cations": 0.382, "mean_atom_of_the_channel_faces": {"bonds_to_insulator_anions": 2.062, "bonds_to_insulator_cations": 0.062, "bonds_along_the_face": 0.0, "share_with_under_four_bonds": 0.0}, "largest_force_left_ev_angstrom": 0.185, "quench_ps": 13.8, "structure_from_learned_potential": {"lattice_angstrom": [[11.361, 0.0, 0.0], [0.0, 11.361, 0.0], [0.0, 0.0, 31.883]], "sites_fractional": [["Ge", 0.9645, 0.9832, 0.4465], ["Ge", 0.2569, 0.2668, 0.4501], ["Ge", 0.0451, 0.5306, 0.4521], ["Ge", 0.2503, 0.7591, 0.4636], ["Ge", 0.5321, 0.0254, 0.4486], ["Ge", 0.746, 0.237, 0.4428], ["Ge", 0.4673, 0.4791, 0.4485], ["Ge", 0.7552, 0.7636, 0.4392], ["Ge", 0.1322, 0.3833, 0.4019], ["Ge", 0.3761, 0.1276, 0.4061], ["Ge", 0.1257, 0.8704, 0.4074], ["Ge", 0.3623, 0.6329, 0.4062], ["Ge", 0.6184, 0.3752, 0.4042], ["Ge", 0.8713, 0.1208, 0.3972], ["Ge", 0.62, 0.8819, 0.3985], ["Ge", 0.8845, 0.6199, 0.4048], ["Ge", 0.0028, 0.2531, 0.358], ["Ge", 0.2483, 0.9989, 0.3608], ["Ge", 0.0028, 0.7507, 0.3585], ["Ge", 0.2546, 0.505, 0.3566], ["Ge", 0.4986, 0.2497, 0.3581], ["Ge", 0.7481, 0.9992, 0.3538], ["Ge", 0.4943, 0.7465, 0.3585], ["Ge", 0.7502, 0.4984, 0.3597], ["Ge", 0.125, 0.125, 0.3118], ["Ge", 0.375, 0.375, 0.3118], ["Ge", 0.125, 0.625, 0.3118], ["Ge", 0.375, 0.875, 0.3118], ["Ge", 0.625, 0.125, 0.3118], ["Ge", 0.875, 0.375, 0.3118], ["Ge", 0.625, 0.625, 0.3118], ["Ge", 0.875, 0.875, 0.3118], ["Ge", 0.0, 0.0, 0.2672], ["Ge", 0.25, 0.25, 0.2672], ["Ge", 0.0, 0.5, 0.2672], ["Ge", 0.25, 0.75, 0.2672], ["Ge", 0.5, 0.0, 0.2672], ["Ge", 0.75, 0.25, 0.2672], ["Ge", 0.5, 0.5, 0.2672], ["Ge", 0.75, 0.75, 0.2672], ["Ge", 0.125, 0.375, 0.2227], ["Ge", 0.375, 0.125, 0.2227], ["Ge", 0.125, 0.875, 0.2227], ["Ge", 0.375, 0.625, 0.2227], ["Ge", 0.625, 0.375, 0.2227], ["Ge", 0.875, 0.125, 0.2227], ["Ge", 0.625, 0.875, 0.2227], ["Ge", 0.875, 0.625, 0.2227], ["Ge", 0.0, 0.25, 0.1782], ["Ge", 0.25, 0.0, 0.1782], ["Ge", 0.0, 0.75, 0.1782], ["Ge", 0.25, 0.5, 0.1782], ["Ge", 0.5, 0.25, 0.1782], ["Ge", 0.75, 0.0, 0.1782], ["Ge", 0.5, 0.75, 0.1782], ["Ge", 0.75, 0.5, 0.1782], ["Ge", 0.125, 0.125, 0.1336], ["Ge", 0.375, 0.375, 0.1336], ["Ge", 0.125, 0.625, 0.1336], ["Ge", 0.375, 0.875, 0.1336], ["Ge", 0.625, 0.125, 0.1336], ["Ge", 0.875, 0.375, 0.1336], ["Ge", 0.625, 0.625, 0.1336], ["Ge", 0.875, 0.875, 0.1336], ["Ge", 0.9948, 0.0049, 0.0874], ["Ge", 0.2507, 0.2565, 0.0877], ["Ge", 0.0002, 0.5007, 0.0865], ["Ge", 0.2565, 0.7485, 0.0883], ["Ge", 0.5034, 0.9959, 0.0894], ["Ge", 0.7532, 0.2518, 0.085], ["Ge", 0.4995, 0.4966, 0.0861], ["Ge", 0.7548, 0.7507, 0.0872], ["Ge", 0.134, 0.3883, 0.0399], ["Ge", 0.3812, 0.1255, 0.048], ["Ge", 0.1282, 0.8786, 0.0478], ["Ge", 0.3744, 0.6219, 0.0401], ["Ge", 0.628, 0.3771, 0.0388], ["Ge", 0.8837, 0.134, 0.0366], ["Ge", 0.6353, 0.8829, 0.0428], ["Ge", 0.879, 0.6277, 0.0406], ["Ge", 0.0329, 0.2508, 0.9926], ["Ge", 0.2343, 0.0238, 0.0046], ["Ge", 0.0223, 0.7513, 0.0009], ["Ge", 0.2281, 0.5367, 0.9884], ["Ge", 0.5127, 0.2277, 0.9988], ["Ge", 0.733, 0.0271, 0.9923], ["Ge", 0.5273, 0.7334, 0.0024], ["Ge", 0.7395, 0.5204, 0.9937], ["O", 0.5798, 0.6731, 0.7724], ["Sc", 0.6213, 0.8688, 0.6029], ["O", 0.3032, 0.3092, 0.581], ["Sc", 0.1732, 0.6309, 0.8987], ["O", 0.0311, 0.4543, 0.5006], ["O", 0.1315, 0.1411, 0.7153], ["Sc", 0.8998, 0.6074, 0.7318], ["Sc", 0.2041, 0.0749, 0.7694], ["O", 0.4241, 0.8373, 0.8157], ["O", 0.8347, 0.2896, 0.4833], ["O", 0.7821, 0.4752, 0.9447], ["O", 0.1279, 0.6585, 0.9744], ["O", 0.8064, 0.2803, 0.7988], ["O", 0.9151, 0.2411, 0.7206], ["O", 0.4833, 0.5355, 0.5791], ["O", 0.2393, 0.5172, 0.5626], ["O", 0.7488, 0.2871, 0.6529], ["O", 0.0797, 0.9348, 0.7606], ["O", 0.9734, 0.6044, 0.7924], ["Sc", 0.9135, 0.4357, 0.9052], ["O", 0.2594, 0.5124, 0.9358], ["O", 0.597, 0.6488, 0.8591], ["O", 0.2767, 0.7853, 0.8916], ["O", 0.9129, 0.8487, 0.6071], ["Sc", 0.7693, 0.892, 0.7624], ["O", 0.8633, 0.9602, 0.711], ["O", 0.1561, 0.1485, 0.9779], ["O", 0.1833, 0.7456, 0.5735], ["O", 0.9799, 0.8548, 0.9641], ["O", 0.3571, 0.3753, 0.473], ["Sc", 0.6435, 0.7211, 0.9123], ["O", 0.7611, 0.178, 0.5751], ["Sc", 0.3782, 0.8893, 0.5325], ["Sc", 0.8247, 0.8398, 0.666], ["O", 0.787, 0.7432, 0.7241], ["O", 0.95, 0.0376, 0.8763], ["Sc", 0.6394, 0.1379, 0.6386], ["O", 0.2645, 0.7448, 0.7608], ["O", 0.5458, 0.0417, 0.5877], ["O", 0.8618, 0.8662, 0.4655], ["O", 0.2349, 0.6358, 0.6518], ["O", 0.6855, 0.719, 0.4867], ["O", 0.7426, 0.9515, 0.5462], ["Sc", 0.2626, 0.7955, 0.8278], ["O", 0.9896, 0.3225, 0.948], ["O", 0.6637, 0.5018, 0.6863], ["Sc", 0.8703, 0.1623, 0.8401], ["Sc", 0.8502, 0.6244, 0.6001], ["Sc", 0.518, 0.0993, 0.7331], ["O", 0.544, 0.3982, 0.8012], ["Sc", 0.8347, 0.3235, 0.5998], ["O", 0.3785, 0.7352, 0.4968], ["Sc", 0.3038, 0.1662, 0.9312], ["O", 0.3334, 0.9836, 0.7331], ["O", 0.8062, 0.5132, 0.8483], ["Sc", 0.7644, 0.3462, 0.7149], ["O", 0.749, 0.9878, 0.6316], ["Sc", 0.1531, 0.5697, 0.779], ["O", 0.2717, 0.2294, 0.7954], ["Sc", 0.9093, 0.8918, 0.9105], ["Sc", 0.5505, 0.6566, 0.5362], ["O", 0.1712, 0.2145, 0.4933], ["O", 0.0808, 0.3933, 0.7804], ["Sc", 0.4129, 0.3995, 0.5417], ["O", 0.456, 0.7191, 0.702], ["O", 0.6657, 0.7701, 0.6527], ["Sc", 0.3927, 0.3393, 0.7686], ["Sc", 0.357, 0.1117, 0.8399], ["O", 0.7607, 0.9809, 0.94], ["Sc", 0.0872, 0.864, 0.6063], ["O", 0.4925, 0.7885, 0.9523], ["O", 0.4355, 0.0679, 0.8953], ["O", 0.209, 0.6206, 0.8354], ["O", 0.1625, 0.3817, 0.6589], ["O", 0.6961, 0.149, 0.8594], ["Sc", 0.5914, 0.4422, 0.6334], ["O", 0.6954, 0.7198, 0.5699], ["Sc", 0.8619, 0.0178, 0.5846], ["Sc", 0.9031, 0.428, 0.805], ["O", 0.612, 0.1222, 0.9717], ["O", 0.3, 0.0334, 0.5561], ["O", 0.4841, 0.1504, 0.7989], ["Sc", 0.8036, 0.7942, 0.5271], ["Sc", 0.0269, 0.962, 0.8264], ["O", 0.02, 0.5226, 0.5995], ["Sc", 0.8964, 0.6798, 0.8481], ["O", 0.0092, 0.5739, 0.8918], ["O", 0.7808, 0.4913, 0.7606], ["Sc", 0.6291, 0.666, 0.7063], ["O", 0.0497, 0.0081, 0.5739], ["Sc", 0.0649, 0.3257, 0.7164], ["O", 0.645, 0.2267, 0.739], ["Sc", 0.3426, 0.5875, 0.6993], ["Sc", 0.623, 0.0511, 0.9019], ["Sc", 0.9537, 0.0795, 0.7412], ["O", 0.8088, 0.75, 0.9011], ["O", 0.5138, 0.2775, 0.6287], ["O", 0.5439, 0.0506, 0.6771], ["O", 0.5032, 0.2429, 0.5394], ["Sc", 0.127, 0.2772, 0.8312], ["O", 0.5194, 0.5114, 0.499], ["Sc", 0.1463, 0.3786, 0.5944], ["Sc", 0.0899, 0.6097, 0.5444], ["O", 0.3041, 0.1484, 0.6388], ["Sc", 0.4352, 0.8287, 0.7514], ["O", 0.7516, 0.4751, 0.5966], ["O", 0.4261, 0.4775, 0.6626], ["O", 0.9875, 0.0702, 0.4921], ["O", 0.5934, 0.9246, 0.7609], ["Sc", 0.3997, 0.156, 0.5849], ["O", 0.5054, 0.9801, 0.5006], ["O", 0.9676, 0.3201, 0.8574], ["O", 0.0824, 0.65, 0.7214], ["O", 0.2972, 0.4812, 0.7489], ["O", 0.4173, 0.2698, 0.9587], ["O", 0.776, 0.7866, 0.8133], ["O", 0.0519, 0.1425, 0.8025], ["Sc", 0.3232, 0.642, 0.5965], ["O", 0.6379, 0.6379, 0.9773], ["O", 0.1541, 0.9004, 0.6646], ["O", 0.5835, 0.8826, 0.8845], ["O", 0.1371, 0.647, 0.4786], ["O", 0.9268, 0.6797, 0.5445], ["Sc", 0.3983, 0.8879, 0.9137], ["O", 0.0179, 0.814, 0.8589], ["O", 0.2193, 0.8951, 0.495], ["O", 0.8654, 0.0206, 0.7941], ["Sc", 0.1454, 0.8137, 0.722], ["Sc", 0.248, 0.0456, 0.6799], ["O", 0.2456, 0.2137, 0.8765], ["O", 0.0009, 0.2869, 0.5698], ["Sc", 0.6489, 0.542, 0.8081], ["Sc", 0.6356, 0.2449, 0.8033], ["O", 0.6486, 0.1276, 0.4676], ["Sc", 0.6272, 0.1113, 0.5365], ["O", 0.9576, 0.4593, 0.6992], ["O", 0.3067, 0.9897, 0.9568], ["Sc", 0.1505, 0.0409, 0.5235], ["Sc", 0.9938, 0.2749, 0.5075], ["O", 0.2288, 0.9844, 0.8262], ["O", 0.9183, 0.6689, 0.6582], ["Sc", 0.5962, 0.796, 0.824], ["Sc", 0.0653, 0.5614, 0.6611], ["O", 0.3951, 0.2436, 0.7172], ["Sc", 0.3579, 0.3108, 0.6604], ["O", 0.4605, 0.7817, 0.5756]]}, "structure_after_r2scan": {"lattice_angstrom": [[11.361, 0.0, 0.0], [0.0, 11.361, 0.0], [0.0, 0.0, 31.883]], "sites_fractional": [["Ge", 0.9578, 0.9865, 0.4434], ["Ge", 0.2516, 0.2689, 0.4499], ["Ge", 0.0338, 0.5285, 0.4509], ["Ge", 0.2242, 0.7644, 0.4586], ["Ge", 0.5243, 0.0198, 0.4498], ["Ge", 0.7356, 0.2333, 0.4448], ["Ge", 0.4593, 0.4828, 0.4498], ["Ge", 0.7538, 0.763, 0.4383], ["Ge", 0.1283, 0.3846, 0.4015], ["Ge", 0.3722, 0.1272, 0.4073], ["Ge", 0.1157, 0.8765, 0.4042], ["Ge", 0.3526, 0.6345, 0.4062], ["Ge", 0.6122, 0.3762, 0.4066], ["Ge", 0.8608, 0.1239, 0.3967], ["Ge", 0.6145, 0.8791, 0.3991], ["Ge", 0.8785, 0.6199, 0.4035], ["Ge", 0.9995, 0.2516, 0.3576], ["Ge", 0.2483, 0.9996, 0.3595], ["Ge", 0.9998, 0.7482, 0.3572], ["Ge", 0.2549, 0.5031, 0.3556], ["Ge", 0.4973, 0.2487, 0.3585], ["Ge", 0.7433, 0.996, 0.3536], ["Ge", 0.4909, 0.742, 0.3578], ["Ge", 0.7464, 0.495, 0.3592], ["Ge", 0.125, 0.125, 0.3118], ["Ge", 0.375, 0.375, 0.3118], ["Ge", 0.125, 0.625, 0.3118], ["Ge", 0.375, 0.875, 0.3118], ["Ge", 0.625, 0.125, 0.3118], ["Ge", 0.875, 0.375, 0.3118], ["Ge", 0.625, 0.625, 0.3118], ["Ge", 0.875, 0.875, 0.3118], ["Ge", 0.0, 0.0, 0.2672], ["Ge", 0.25, 0.25, 0.2672], ["Ge", 0.0, 0.5, 0.2672], ["Ge", 0.25, 0.75, 0.2672], ["Ge", 0.5, 0.0, 0.2672], ["Ge", 0.75, 0.25, 0.2672], ["Ge", 0.5, 0.5, 0.2672], ["Ge", 0.75, 0.75, 0.2672], ["Ge", 0.125, 0.375, 0.2227], ["Ge", 0.375, 0.125, 0.2227], ["Ge", 0.125, 0.875, 0.2227], ["Ge", 0.375, 0.625, 0.2227], ["Ge", 0.625, 0.375, 0.2227], ["Ge", 0.875, 0.125, 0.2227], ["Ge", 0.625, 0.875, 0.2227], ["Ge", 0.875, 0.625, 0.2227], ["Ge", 0.0, 0.25, 0.1782], ["Ge", 0.25, 0.0, 0.1782], ["Ge", 0.0, 0.75, 0.1782], ["Ge", 0.25, 0.5, 0.1782], ["Ge", 0.5, 0.25, 0.1782], ["Ge", 0.75, 0.0, 0.1782], ["Ge", 0.5, 0.75, 0.1782], ["Ge", 0.75, 0.5, 0.1782], ["Ge", 0.125, 0.125, 0.1336], ["Ge", 0.375, 0.375, 0.1336], ["Ge", 0.125, 0.625, 0.1336], ["Ge", 0.375, 0.875, 0.1336], ["Ge", 0.625, 0.125, 0.1336], ["Ge", 0.875, 0.375, 0.1336], ["Ge", 0.625, 0.625, 0.1336], ["Ge", 0.875, 0.875, 0.1336], ["Ge", 0.9944, 0.0043, 0.088], ["Ge", 0.2504, 0.2559, 0.0883], ["Ge", 0.9997, 0.5005, 0.087], ["Ge", 0.2557, 0.7488, 0.089], ["Ge", 0.5022, 0.9965, 0.0899], ["Ge", 0.7529, 0.2509, 0.0855], ["Ge", 0.4987, 0.4962, 0.0867], ["Ge", 0.7537, 0.7507, 0.0877], ["Ge", 0.1305, 0.3839, 0.0405], ["Ge", 0.3774, 0.1234, 0.048], ["Ge", 0.1259, 0.8767, 0.0482], ["Ge", 0.3714, 0.6202, 0.0409], ["Ge", 0.6253, 0.3744, 0.0394], ["Ge", 0.881, 0.1308, 0.0367], ["Ge", 0.6315, 0.8809, 0.0432], ["Ge", 0.8773, 0.6271, 0.0409], ["Ge", 0.0295, 0.2469, 0.9933], ["Ge", 0.2314, 0.0204, 0.005], ["Ge", 0.0202, 0.7501, 0.0012], ["Ge", 0.2241, 0.5321, 0.9903], ["Ge", 0.509, 0.2252, 0.9993], ["Ge", 0.7295, 0.0233, 0.9933], ["Ge", 0.5231, 0.7321, 0.0039], ["Ge", 0.7365, 0.5186, 0.9952], ["O", 0.5691, 0.6698, 0.7742], ["Sc", 0.6238, 0.8561, 0.6019], ["O", 0.2921, 0.294, 0.5819], ["Sc", 0.168, 0.6229, 0.9003], ["O", 0.0192, 0.4527, 0.4992], ["O", 0.1112, 0.1515, 0.7188], ["Sc", 0.8971, 0.6045, 0.7336], ["Sc", 0.2061, 0.078, 0.7614], ["O", 0.4185, 0.8249, 0.8213], ["O", 0.8228, 0.2808, 0.4865], ["O", 0.7749, 0.477, 0.9454], ["O", 0.1238, 0.6523, 0.9765], ["O", 0.7956, 0.2746, 0.7981], ["O", 0.9, 0.2443, 0.72], ["O", 0.4812, 0.5101, 0.5839], ["O", 0.2383, 0.5081, 0.5602], ["O", 0.7245, 0.2775, 0.6541], ["O", 0.0787, 0.9377, 0.7574], ["O", 0.9702, 0.5988, 0.7926], ["Sc", 0.9051, 0.4317, 0.905], ["O", 0.2553, 0.5049, 0.938], ["O", 0.596, 0.6438, 0.8612], ["O", 0.2682, 0.7779, 0.8944], ["O", 0.953, 0.8854, 0.6255], ["Sc", 0.7668, 0.8851, 0.7638], ["O", 0.8505, 0.9592, 0.7127], ["O", 0.1529, 0.1446, 0.9789], ["O", 0.1922, 0.745, 0.573], ["O", 0.9842, 0.8529, 0.9635], ["O", 0.3535, 0.3739, 0.473], ["Sc", 0.6431, 0.7145, 0.9146], ["O", 0.7497, 0.1627, 0.5789], ["Sc", 0.3636, 0.8662, 0.5303], ["Sc", 0.8237, 0.836, 0.668], ["O", 0.7816, 0.7369, 0.7242], ["O", 0.9454, 0.0319, 0.8757], ["Sc", 0.6261, 0.1204, 0.6406], ["O", 0.2586, 0.7326, 0.7656], ["O", 0.5368, 0.0247, 0.5891], ["O", 0.8609, 0.8671, 0.4643], ["O", 0.2375, 0.6075, 0.6492], ["O", 0.6928, 0.7088, 0.4859], ["O", 0.7464, 0.9378, 0.5501], ["Sc", 0.2528, 0.7893, 0.8305], ["O", 0.9827, 0.3184, 0.9491], ["O", 0.6543, 0.4906, 0.687], ["Sc", 0.8658, 0.1547, 0.8396], ["Sc", 0.849, 0.6055, 0.5982], ["Sc", 0.515, 0.0757, 0.7404], ["O", 0.5389, 0.391, 0.8003], ["Sc", 0.8223, 0.3092, 0.6014], ["O", 0.3511, 0.7319, 0.489], ["Sc", 0.3022, 0.1598, 0.9315], ["O", 0.3357, 0.9594, 0.7363], ["O", 0.8024, 0.5078, 0.8489], ["Sc", 0.7481, 0.3368, 0.7183], ["O", 0.7381, 0.972, 0.6328], ["Sc", 0.1495, 0.5669, 0.7798], ["O", 0.266, 0.2234, 0.7969], ["Sc", 0.9091, 0.8882, 0.9099], ["Sc", 0.5668, 0.6251, 0.5449], ["O", 0.1719, 0.2194, 0.4949], ["O", 0.0729, 0.3887, 0.7818], ["Sc", 0.402, 0.3858, 0.5427], ["O", 0.4473, 0.7009, 0.703], ["O", 0.657, 0.7612, 0.6529], ["Sc", 0.3866, 0.3241, 0.7677], ["Sc", 0.3425, 0.1014, 0.84], ["O", 0.7588, 0.9779, 0.9413], ["Sc", 0.1187, 0.8885, 0.606], ["O", 0.4874, 0.783, 0.9534], ["O", 0.4293, 0.0606, 0.8955], ["O", 0.2004, 0.6121, 0.8374], ["O", 0.1563, 0.3637, 0.6586], ["O", 0.69, 0.1425, 0.8603], ["Sc", 0.5801, 0.4128, 0.637], ["O", 0.7069, 0.7085, 0.5712], ["Sc", 0.8659, 0.01, 0.5892], ["Sc", 0.897, 0.4206, 0.8051], ["O", 0.6088, 0.1186, 0.9734], ["O", 0.2847, 0.0042, 0.5606], ["O", 0.4766, 0.1395, 0.8003], ["Sc", 0.807, 0.7893, 0.5252], ["Sc", 0.0289, 0.9614, 0.8248], ["O", 0.0205, 0.5203, 0.5982], ["Sc", 0.894, 0.6748, 0.8485], ["O", 0.0031, 0.5684, 0.8933], ["O", 0.7739, 0.4878, 0.7611], ["Sc", 0.625, 0.6572, 0.7048], ["O", 0.0393, 0.0087, 0.5673], ["Sc", 0.0577, 0.3227, 0.7168], ["O", 0.6317, 0.2098, 0.7404], ["Sc", 0.3397, 0.5626, 0.6982], ["Sc", 0.6174, 0.0469, 0.9036], ["Sc", 0.9475, 0.0808, 0.7411], ["O", 0.8067, 0.747, 0.9017], ["O", 0.4973, 0.2467, 0.63], ["O", 0.5199, 0.0237, 0.679], ["O", 0.4934, 0.228, 0.5404], ["Sc", 0.1192, 0.2714, 0.8312], ["O", 0.5099, 0.5077, 0.5014], ["Sc", 0.1375, 0.3733, 0.5953], ["Sc", 0.0918, 0.6126, 0.5442], ["O", 0.2967, 0.1178, 0.6398], ["Sc", 0.434, 0.797, 0.7574], ["O", 0.742, 0.459, 0.5949], ["O", 0.4223, 0.4385, 0.6687], ["O", 0.9905, 0.0775, 0.4866], ["O", 0.5887, 0.9147, 0.7655], ["Sc", 0.387, 0.1397, 0.585], ["O", 0.4933, 0.9708, 0.5013], ["O", 0.9579, 0.3147, 0.8576], ["O", 0.0773, 0.6614, 0.719], ["O", 0.2873, 0.4662, 0.7489], ["O", 0.4178, 0.2653, 0.958], ["O", 0.7719, 0.7755, 0.8139], ["O", 0.0428, 0.1393, 0.8032], ["Sc", 0.3216, 0.6299, 0.5952], ["O", 0.6357, 0.6376, 0.9802], ["O", 0.2069, 0.8774, 0.6626], ["O", 0.5825, 0.8772, 0.8871], ["O", 0.1162, 0.6501, 0.4762], ["O", 0.9338, 0.6914, 0.5486], ["Sc", 0.3942, 0.8802, 0.9137], ["O", 0.0164, 0.8099, 0.8577], ["O", 0.2035, 0.8976, 0.4921], ["O", 0.8615, 0.0138, 0.7947], ["Sc", 0.1597, 0.8188, 0.722], ["Sc", 0.3451, 0.9882, 0.6734], ["O", 0.2362, 0.2038, 0.8777], ["O", 0.9884, 0.2843, 0.5705], ["Sc", 0.6431, 0.5375, 0.8092], ["Sc", 0.6268, 0.2373, 0.806], ["O", 0.6423, 0.1186, 0.4691], ["Sc", 0.6193, 0.0986, 0.5385], ["O", 0.9606, 0.4657, 0.6994], ["O", 0.3025, 0.984, 0.9573], ["Sc", 0.1473, 0.0425, 0.5207], ["Sc", 0.986, 0.2733, 0.5078], ["O", 0.2206, 0.9771, 0.8248], ["O", 0.9039, 0.6626, 0.6535], ["Sc", 0.5947, 0.7942, 0.8277], ["Sc", 0.0581, 0.5681, 0.6611], ["O", 0.3761, 0.2087, 0.7202], ["Sc", 0.3359, 0.28, 0.663], ["O", 0.4629, 0.7558, 0.5706]]}, "definitions": "The barrier for holes is the channel's valence edge less the insulator's, and that for electrons is the insulator's conduction edge less the channel's. By our own rule, the glass's valence edge passes over one filled level for every 20 anions, which in oxides usually puts it 0.2 to 0.7 eV under the highest, and with nitrogen can put it further. Its conduction edge passes over up to as many empty levels that are spread over fewer than ten atoms.", "run_times": ["r²SCAN and HSE06 on the channel's crystal in our DFT code (8 atoms): 44 s on 16 vCPUs (Intel Xeon).", "melt, quench and vibrations of the glass with PET-MAD, 6 runs (105 atoms): 959 to 2,937 s each on 4 vCPUs (AMD EPYC, Intel Xeon).", "r²SCAN relaxation of the glass in our DFT code, 6 runs (105 atoms): 75 to 466 s each on 16 vCPUs (AMD EPYC, Intel Xeon).", "levels of the glass in our DFT code, once with HSE06 and twice with dielectric-dependent PBE0, 6 runs (105 atoms): 253 to 497 s each on 16 vCPUs (AMD EPYC).", "melt and quench of the insulator on the channel with PET-MAD, 10 runs (234 atoms): 575 to 1,744 s each on 16 vCPUs (AMD EPYC, Intel Xeon).", "r²SCAN relaxation of the stack in our DFT code, 10 runs (234 atoms): 236 to 399 s each on 16 vCPUs (AMD EPYC, Intel Xeon)."]}